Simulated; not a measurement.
{"formula": "Pd3GeAs", "space_group": "Pmc2_1", "property": "Bader charges", "method": {"name": "r²SCAN, with Bader's analysis of the density", "program": "our DFT code", "known_error": "In our tests on over 100 crystals, our DFT code's and VASP's mean charges of an element differed by 0.01 e in the median, and by about 0.3 e at most, in perchlorates, where our DFT code's match a calculation with all the electrons."}, "notes": ["Sites are numbered by element in the order of the structure's list, and are given only where an element's atoms differ by 0.05 e or more.", "A Bader charge is not an oxidation state: in a salt it's usually smaller, and in an alloy it also counts how the atoms share the space.", "Our own script averages the atoms' charges, and gives any maximum of the density on a bond between two like atoms of a non-metal or metalloid to those atoms.", "Electrons between the atoms, as in an electride, count as an atom's unless the density has a maximum there."], "values": {"mean_charges_e": {"Pd": -0.21, "Ge": 0.48, "As": 0.15}, "charges_of_unlike_sites_e": {"Pd1": -0.17, "Pd2": -0.24, "Pd3": -0.22}, "mean_basin_volumes_Å3": {"Pd": 17.6, "Ge": 15.1, "As": 20.5}}, "structure": {"cell": {"a": 3.939, "b": 7.351, "c": 6.11}, "sites": [["Pd", "2a", 0, 0.0832, 0], ["Pd", "2a", 0, 0.3071, 0.39], ["Pd", "2b", 0.5, 0.1854, 0.6816], ["Ge", "2b", 0.5, 0.1446, 0.256], ["As", "2a", 0, 0.3724, 0.7858]], "relaxed_in": "r²SCAN", "starting_structure": "a calculated one from the Alexandria database"}, "ground_state": {"method": "r²SCAN", "program": "our DFT code", "energy_above_hull_meV_per_atom": 106, "magnetic_order": "none"}, "run_times": {"this_property": ["Our DFT code, r²SCAN single point with Bader charges (10 atoms, 480 k-points): 81 s on 4 vCPUs (Intel Xeon)."]}}